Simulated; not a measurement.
{"formula": "Cs2USe2Br2", "space_group": "I4/mmm", "property": "refractive index and optical absorption", "method": {"name": "r²SCAN+rVV10 by independent particles, moved to HSE06's gap, without excitons, local fields, phonons or spin–orbit coupling", "program": "dft", "known_error": "We have no test on magnets, and in our tests on 54 other crystals with direct gaps over 1.2 eV, it missed the refractive index measured below the gap by 3% on average."}, "notes": ["Spin–orbit coupling, which is left out, splits a partly filled f shell, and may change the gap and this spectrum markedly.", "The onsets share the error of HSE06's gap. We have no test on such magnets, and in our tests on four magnetic dioxides of actinides HSE06 missed the measured gap by 0.3 eV on average.", "The remaining notes are on the crystal's structure and ground state.", "A partly filled 5f shell has several states in r²SCAN, and a calculation can end in one that is up to 0.1 eV per atom above the lowest, with another gap and another ranking of the magnetic orders.", "The ground state's moments on uranium are the spins alone, without the orbital moments that spin–orbit coupling brings. The real moments on uranium, and their order, may be quite different, or they may vanish.", "r²SCAN puts the filled 5f levels of uranium too high and the empty ones too low, so the real gap may be much wider than r²SCAN's.", "r²SCAN+rVV10 can choose the wrong magnetic order, or give one to a crystal that really has none."], "caution": "Some of these results are doubtful; see the notes after them.", "values": {"refractive_index_at_long_wavelengths": 2.05, "electronic_permittivity": 4.2, "refractive_index_at_589_nm": 2.44, "refractive_index_at_589_nm_by_polarisation": {"across c": 2.67, "along c": 1.92}, "birefringence_at_long_wavelengths": 0.28, "birefringence_at_589_nm": 0.78, "abbe_number": null, "onset_of_direct_absorption_at_1_per_μm_eV": 2.09, "onset_above_band_gap_eV": 0.12, "onset_of_direct_absorption_at_10_per_μm_eV": 3.69, "direct_absorption_at_589_nm_per_μm": 1.7, "efficiency_of_an_ideal_solar_cell_0.5_μm_thick_by_direct_absorption_percent": 19.5}, "structure": {"cell": {"a": 5.521, "c": 18.115}, "sites": [["Cs", "4e", 0, 0, 0.3605], ["U", "2a", 0, 0, 0], ["Se", "4c", 0, 0.5, 0], ["Br", "4e", 0, 0, 0.1612]], "relaxed_in": "r²SCAN+rVV10", "starting_structure": "a calculated one from the Alexandria database"}, "ground_state": {"method": "r²SCAN+rVV10", "program": "dft", "energy_above_hull_meV_per_atom": 48, "magnetic_order": "antiferromagnetic"}, "notes_on_the_results": {"notes": ["Every transition is moved up by 1.08 eV, which makes the least direct gap 2.05 eV, as in HSE06. The band gap in HSE06 is 1.98 eV, and without phonons nothing is absorbed between the two.", "The transition across r²SCAN+rVV10's least direct gap is forbidden or nearly so: its Kane energy 2|p|²/m is under 0.01 eV. No transition at that point up to 3.0 eV higher has a mean Kane energy of 1 eV.", "Some polarisation reaches 1 per μm at 2.08 eV, and at 2.96 eV all of them do, a spread of 0.87 eV. By axis, it is first reached at 2.09 eV across c and 2.96 eV along c.", "Up to 9 eV, the mean ε₂, smoothed by 0.1 eV, has 6 peaks, of which the lowest in energy and the most prominent are 1.4 at 2.5 eV, 3.2 at 4.7 eV, 3.6 at 5.4 eV and 4.9 at 8.2 eV.", "Light of 589 nm lies above the direct gap, so the index there is the real part of a complex one, which we haven't tested and which can change fast with the wavelength. The mean index doesn't rise from 656 nm to 486, where it is 2.22 and 2.15, so it has no Abbe number.", "Sunlight (AM1.5G) offers 15.1 mA/cm² above the band gap of 1.98 eV, of which a film 500 nm thick on a mirror, with no reflection at its front, absorbs 12.7 by direct transitions. With only the radiative loss of a perfect absorber with that gap, a film's efficiency would be 19.5%. That is as uncertain as the absorption near the edge.", "The shift exceeds the gap that it corrects, so the strength of the absorption near the edge is uncertain. Where that absorption is strong, the index is uncertain too, even at long wavelengths. In a magnet one shift for all transitions is crude, and those within an ion's own shell, which colour many such crystals, are missing. With uranium, spin–orbit coupling could lower the edge by anything from almost nothing to about 1.2 eV, and no value from this spectrum is corrected for that. If p, d or f levels of uranium form a band edge, spin–orbit coupling mixes them, which can brighten a weak or forbidden transition, though not one that parity forbids, and can shrink the spread between polarisations. r²SCAN+rVV10 misplaces the f levels of uranium, so the transitions from or to them are unreliable.", "The order of its spins splits polarisations that the given structure makes alike, so the spread of the onsets is unsure, and the birefringence may owe something to that order."]}, "run_times": {"this_property": ["HSE06 single point with band energies (14 atoms, 3×3×3 k-mesh, bands at 9 k-points, spin-polarised): 14 min on 16 vCPUs (Intel Xeon).", "HSE06 single point with band energies (14 atoms, 3×3×3 k-mesh, bands at 9 k-points, spin-polarised): 5.0 min on 32 vCPUs (Intel Xeon).", "PBEsol+U single point, 2 runs (14 atoms, 6 k-points, spin-polarised): 14 to 16 s each on 4 vCPUs (Intel Xeon).", "PBEsol+U search for the lowest filling of the orbitals (14 atoms, 6 k-points, spin-polarised, light settings): 3.6 min on 4 vCPUs (Intel Xeon).", "r²SCAN+rVV10 single point with independent-particle optics, 2 runs (14 atoms, 72 k-points, spin-polarised): 44 s (1 k-point for the optics, 49 empty bands) and 8.7 min (117 empty bands, k·p interpolation between the k-points) on 16 vCPUs.", "Together these used 9.3 vCPU-hours."]}}